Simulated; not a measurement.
{"formula": "Sr3Co2Ni4P6", "space_group": "Immm", "property": "orbital make-up of the electronic states", "method": {"name": "r²SCAN, with Löwdin's projections of the states", "program": "our DFT code", "known_error": "In our tests on 61 crystals, our DFT code and VASP agreed within 0.05 eV on a centre and 1 point on a share nine times in ten, but another choice of orbitals often changes a share by 10 to 60% of itself, and typically moves a centre by 0.1 eV, or by 0.3 for an early metal's d and 0.7 for a metal's p."}, "notes": ["Our DFT code projects the states on free atoms' orbitals, made orthogonal by Löwdin's method, and our own script averages over energy, so counts and shares are approximate.", "A shell's centre is the mean energy of the middle 80% of its filled states, over all its element's atoms, and its marks are the means around their 10% and 90% points. Its count includes its share of the bonds, so a formally empty shell has one too.", "Energies are from the Fermi level, and states are counted down to −12 eV, or −17 for P 3p. A shell may have gaps between its marks, so its centre is a mean and needn't be a level. Weight in a distant band can pull a mark far out, and the centre too.", "Densities of states are of both spins, and are converged to about 5%, except beside narrow peaks and in dips. Those at the Fermi level are averaged over about 0.1 eV, so beside a steep edge they take in its tail.", "The rest of the states lies in shells that aren't named, such as most elements' outer s, or in no orbital, as between the atoms. Most metals' empty p shells aren't projected on, so their neighbours' counts and shares take in part of that weight.", "The empty d shell of Sr is projected on for the shares, and not for the counts.", "The d shell of Sr is wide enough to take in part of the neighbours' states, so its weight at the Fermi level can be too high.", "The remaining notes are on the crystal's structure and ground state.", "r²SCAN puts the magnetic metals Cr, Fe and Co too low in energy beside many of their compounds, so one that has been made can seem unstable, most of all where that element is among its competing phases.", "r²SCAN can give a metal moments that are too large, or that the real one lacks, and can choose the wrong order."], "structure": {"cell": {"a": 3.836, "b": 11.365, "c": 11.509}, "sites": [["Sr", "2a", 0, 0, 0], ["Sr", "4i", 0, 0, 0.3321], ["Co", "4h", 0, 0.2486, 0.5], ["Ni", "8l", 0, 0.2507, 0.1661], ["P", "4g", 0, 0.3509, 0], ["P", "8l", 0, 0.3491, 0.3358]], "relaxed_in": "r²SCAN", "starting_structure": "a calculated one, made by putting other elements into a structure from the Materials Project or the Crystallography Open Database and relaxing it with the learned potential PET-OMat"}, "values": {"filled_shells": {"Co 3d": {"electrons_per_atom": 7.9, "centre_eV": -2.56, "lower_mark_eV": -4.8, "upper_mark_eV": -0.8}, "Ni 3d": {"electrons_per_atom": 8.9, "centre_eV": -2.66, "lower_mark_eV": -4.6, "upper_mark_eV": -1.0}, "P 3p": {"electrons_per_atom": 4.1, "centre_eV": -4.18, "lower_mark_eV": -6.0, "upper_mark_eV": -1.0}}, "states_at_the_fermi_level_per_eV_per_atom": 0.6, "mean_states_per_eV_per_atom_in_ranges_from_the_fermi_level": {"−1.5 to 0 eV": 0.63, "−0.3 to 0 eV": 0.6, "0 to 0.3 eV": 0.62, "0 to 1.5 eV": 0.52}, "shares_at_the_fermi_level_percent": {"Ni 3d": 30, "P 3p": 29, "Co 3d": 21, "Sr 4d": 12, "the rest": 8}, "states_at_the_fermi_level_per_eV_per_atom_of_its_element": {"Sr 4d": 0.35, "Co 3d": 0.93, "Ni 3d": 0.68, "P 3p": 0.44}}, "ground_state": {"method": "r²SCAN", "program": "our DFT code", "energy_above_hull_meV_per_atom": 10, "magnetic_order": "antiferromagnetic"}, "notes_on_the_results": {"notes": ["Within 1.5 eV of the Fermi level the density of states, per eV and atom and averaged over about 0.1 eV, is highest (0.96) at −0.80 eV. Within 1.5 eV of the Fermi level it is lowest (0.31) at the upper end of that range."]}, "run_times": {"this_property": ["Our DFT code, r²SCAN single point with density of states, 2 runs (30 atoms, 81 k-points, 612-point k-mesh for the density of states, spin-polarised): 5.5 to 9.2 min each on 16 vCPUs (AMD EPYC).", "Of these, the runs added for the analysis of the shells (methods run: r²SCAN) used 2.4 vCPU-hours.", "Of these, the runs added for the analysis of the Fermi level (methods run: r²SCAN) used 88 vCPU-minutes.", "A calculation may also rest on runs that weren't added for it."]}}